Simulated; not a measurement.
{"formula": "Ba5YO6", "space_group": "C2/m", "property": "optical response and colour of a metal", "method": {"name": "r²SCAN", "program": "dft", "known_error": "In our tests on 21 metals, its reflectance near 633 nm missed the measured one by 4 percentage points in the median, but by 19 to 28 in copper, TiN and AuAl₂, and in an earlier test by 38 in VN."}, "notes": ["The spectrum is that of independent particles, without local fields or spin–orbit coupling. The free electrons' damping isn't calculated, but taken as 0.1 eV. The transitions between bands are smeared by 0.1 eV, and their lifetimes, which would smooth peaks and dips, are left out.", "A reflectance is a flat surface's at normal incidence, and the colour is that of its mirror reflection in daylight. They and ε are means over polarisations. The film is free-standing and has that mean ε, and the sunlight is AM1.5G. The sphere is far smaller than the wavelength, and a value for a range is a mean over photon energy. The dip is the lowest clear local minimum from 390 to 750 nm, and its place is only rough.", "The lowest plasmon is taken as the first energy at which ε₁ rises through zero with an ε₂ under 2, or under 5 if that zero is sharp. The strongest peak of energy loss can lie far higher."], "structure": {"cell": {"a": 6.614, "b": 11.473, "c": 6.567, "beta": 109.49}, "sites": [["Ba", "2a", 0, 0, 0], ["Ba", "4g", 0, 0.3346, 0], ["Ba", "4h", 0, 0.1672, 0.5], ["Y", "2d", 0, 0.5, 0.5], ["O", "4i", 0.2862, 0, 0.728], ["O", "8j", 0.2186, 0.3558, 0.7207]], "relaxed_in": "r²SCAN", "starting_structure": "a calculated one from the Alexandria database"}, "values": {"unscreened_plasma_energy_of_free_electrons_eV": 2.55, "least_unscreened_plasma_energy_over_polarisations_eV": 2.05, "polarisation_of_plasmon_and_onset": "in the direction in which the crystal conducts best", "lowest_plasmon_eV": 1.54, "interband_onset_eV": null, "width_of_clear_window_above_plasmon_eV": 2.73, "reflectance_percent": {"450 nm": 8, "550 nm": 4, "633 nm": 2, "650 nm": 2}, "permittivity_at_633_nm": {"ε1": 1.7, "ε2": 0.34}, "dip_in_reflectance": {"wavelength_nm": 670, "reflectance_percent": 1}, "interband_ε2": {"0.5 eV": 9.7, "0.75 eV": 4.4, "1 eV": 1.3, "1.25 eV": 0.66, "1.5 eV": 0.44, "2 eV": 0.25, "3 eV": 0.07, "5 eV": 1.5}, "colour_CIELAB": {"L*": 25, "a*": -2, "b*": -15, "C*": 16}, "sunlight_absorbed_by_an_opaque_piece_percent": 71, "daylight_through_a_10_nm_film_percent": 97, "width_of_hyperbolic_range_eV": 0.0, "absorption_of_a_small_sphere_in_water_um2_per_um3": {"400 to 700 nm": 1.4, "700 to 1350 nm": 26}, "mean_interband_ε2_from_800_to_2500_nm": 2.7}, "ground_state": {"method": "r²SCAN", "program": "dft", "energy_above_hull_meV_per_atom": 33, "magnetic_order": "none"}, "notes_on_the_results": {"notes": ["The free electrons' plasma energy is 2.55 eV (3.1 at 50° from a, 2.4 at 31° from c and 2.0 along b). The plasmon is given for light polarised in the direction in which the crystal conducts best. With the transitions between bands, the lowest plasmon lies at 1.54 eV, where that polarisation's ε₁ rises through zero and ε₂, with the free electrons' part, is 0.33.", "For light polarised in the direction in which the crystal conducts best, the ε₂ of the transitions between bands is already over 1 at 0.3 eV, the lowest energy that is looked at, so no onset is given. But it falls under 1 higher up. Counting only energies below 5 eV, it stays there longest from 0.37 eV, and that stretch ends at 4.27 eV. It stays under 1 from the plasmon up to 4.27 eV, which is a clear window of 2.73 eV.", "Between 0.5 and 5 eV, a small sphere of it in water absorbs with its most prominent peak at 1.13 eV, where its cross-section for each volume is 89 μm² per μm³ and ε is −3.6 + 0.80i for the polarisation that absorbs most. The sphere's plasmon needs ε₁ near −3.5 and a small ε₂.", "From 1.44 eV to 1.54 eV, ε₁ is negative for one polarisation and positive for another. But to count as hyperbolic it has to be larger in size than ε₂ in both, and no such range is 0.05 eV wide. Within that stretch it comes nearest at 1.50 eV, where ε is −0.25 + 0.34i at 52° from c and 0.39 + 0.51i at 32° from a.", "The remaining notes are on the crystal's structure and ground state.", "The ground state's Fermi level lies about 0.7 eV above a gap of about 2.5 eV, with 1 electron between them for every 12 atoms."]}, "run_times": {"this_property": ["r²SCAN single point with independent-particle optics (12 atoms, 294 k-points, 98 empty bands): 71 min on 16 vCPUs (AMD EPYC)."]}}